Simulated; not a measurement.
{"formula": "Ti2AlC", "space_group": "P6_3/mmc", "property": "the elastic constants, and the bulk, shear and Young's moduli", "method": {"name": "small strains, starting from the crystal as relaxed in r²SCAN+rVV10", "program": "our DFT code", "run_in": "r²SCAN+rVV10", "as_run": ["Our DFT code strained the relaxed crystal, in r²SCAN+rVV10."], "in_general": "The cell is strained slightly along each independent direction, its atoms are relaxed, and the elastic constants are read from the stresses, in the ground state's own method and magnetic order. The moduli are Hill's means for a dense polycrystal at 0 K. They say how a perfect crystal gives at first, and nothing of when it yields or breaks. Our DFT code, VASP or ABINIT gives the forces and stresses, and our own scripts fit the constants to them. Outside our DFT code they also relax the atoms, and they correct VASP's stress for its cutoff."}, "notes": ["Our DFT code strained the relaxed crystal, in r²SCAN+rVV10."], "values": {"bulk_modulus_in_GPa": 149, "shear_modulus_in_GPa": 125, "Young's_modulus_in_GPa": 294}, "structure": {"cell": {"a": 3.05, "c": 13.691}, "sites": [["Ti", "4f", "1/3", "2/3", 0.5836], ["Al", "2c", "1/3", "2/3", 0.25], ["C", "2a", 0, 0, 0]], "relaxed_in": "r²SCAN+rVV10", "starting_structure": "a calculated one from the Materials Project"}, "notes_on_the_results": {"notes": ["Elastic constants in GPa (atoms relaxed under strains of about 2%, x along a and y in the plane of a and b): C₁₁ = 329, C₁₂ = 66.9, C₁₃ = 63.8, C₃₃ = 298, C₄₄ = 121.", "A polycrystal, by Hill's mean: bulk modulus 149 GPa, shear modulus 125 GPa, Young's modulus 294 GPa, Poisson's ratio 0.17."]}, "run_times": {"this_calculation": ["Our DFT code, r²SCAN+rVV10 relaxation in a fixed cell for the elastic constants, 4 runs (8 atoms, 2,420 k-points): from 11 s (3 steps) to 48 s (5 steps) on 16 vCPUs (AMD EPYC), summing to 1.9 min."]}}